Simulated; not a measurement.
{"formula": "Li3V(HPO4)(PO4)(OH)", "space_group": "C2/m", "property": "relaxed structure and formation energy", "method": {"name": "r²SCAN+U (U = 1 eV on V)", "program": "dft", "known_error": "On oxides and halides with a U in our tests, it missed measured formation enthalpies by 0.03 eV per atom and volumes by 1% on average. Its competing phases and elements may have used any of our builds. Put on one zero, their energies agreed within 0.13 meV per atom in nine of ten, but about one magnetic run in fifty ended in another state."}, "notes": ["A learned potential took the relaxation's first steps, and DFT finished it. No distortion of lower symmetry was looked for, except any that an order of spins or orbitals brings, so the crystal may be unstable against one.", "The hull is built from a list of measured and predicted phases of these elements, in the same method. Most of those were relaxed by a learned potential and then loosely by DFT, which in a few left the potential's cell as it was.", "The energies of the metals with a U, and of O₂, F₂ and Cl₂, each have a shift that is fitted to measured formation enthalpies.", "A label such as Li1 counts that element's sites, in the structure's order.", "The formation energy is relative to bcc Li, V's fitted energy, H₂ molecules, black P (measured enthalpies usually start from red P or else from white P, which lies higher) and O₂'s fitted energy.", "In our tests on oxides, the gap in r²SCAN with a U missed measured ones by 0.5 eV on average, and was about as often too wide as too narrow.", "r²SCAN+U can choose the wrong magnetic order, or give one to a crystal that really has none."], "caution": "Some of these results are doubtful; see the notes after them.", "values": {"formation_energy_eV_per_atom": -2.334, "energy_above_hull_meV_per_atom": 35, "band_gap_eV": 1.78, "gap_is_direct": false, "least_direct_gap_eV": 1.8, "density_g_per_cm3": 2.73, "volume_Å3_per_atom": 9.99, "magnetic_order": "ferromagnetic", "kind_of_order_is_decided_in_this_method": false, "net_moment_μB_per_formula_unit": 2.0, "dimensions_of_bonding": 3, "is_polar": false, "nearest_neighbours_Å": {"H–O": 0.97, "P–O": 1.51, "Li–O": 1.83, "V–O": 1.98}, "neighbours": {"Li1": "6 O (2 at 2.02, 2 at 2.19 and 2 at 2.64 Å) [4 more O at 3.03 to 3.05 Å]", "Li2": "6 O (2 at 2.06, 2 at 2.26 and 2 at 2.51 Å)", "Li3": "5 O (2 at 1.83 to 1.89 and 3 at 2.20 to 2.44 Å, the nearest two 124° apart)", "V": "6 O (2 at 1.98, 2 at 1.99 and 2 at 2.02 Å) [VO₆ octahedron, angles 84 to 96°]", "H1": "1 O at 1.03 Å, facing 1 O at 1.45 Å (O–H···O 173°)", "H2": "1 O at 0.97 Å, facing 1 O at 1.93 Å (O–H···O 171°)", "P1 and P2": "4 O at 1.51 to 1.58 Å", "O1": "1 H at 1.45 Å (bonded to another atom), 1 P at 1.52 Å and 2 Li at 2.26 Å", "O2": "1 H at 1.03 Å, 1 P at 1.58 Å and 2 Li at 2.64 Å", "O3": "1 H at 0.97 Å, 2 V at 1.99 Å and 1 Li at 2.20 Å", "O4": "1 P at 1.53 Å and 3 Li (1 at 1.89 and 2 at 2.19 Å)", "O5": "1 P at 1.51 Å and 3 Li (1 at 1.83 and 2 at 2.51 Å)", "O6": "1 P at 1.57 Å, 1 V at 1.98 Å and 1 Li at 2.06 Å", "O7": "1 P at 1.53 Å, 1 V at 2.02 Å and 2 Li at 2.02 and 2.44 Å"}, "shortest_distances_of_other_pairs_Å": {"Li–P": 2.84, "Li–Li": 2.94, "Li–V": 3.16, "V–V": 3.56}, "lowest_mixture_of_other_formulas": [{"formula": "VPO4·H2O", "space_group": "C2/c", "share_of_atoms": 0.529, "formation_energy_eV_per_atom": -2.11, "structure_is_by_analogy": true}, {"formula": "Li3PO4", "space_group": "Pmn2_1", "share_of_atoms": 0.471, "formation_energy_eV_per_atom": -2.662, "structure_is_from": "the Materials Project"}], "energy_above_that_mixture_meV_per_atom": 35}, "structure": {"cell": {"a": 14.339, "b": 7.128, "c": 6.667, "beta": 94.2}, "sites": [["Li", "4e", 0.25, 0.25, 0], ["Li", "4h", 0, 0.2313, 0.5], ["Li", "4i", 0.3776, 0, 0.8001], ["V", "4f", 0.25, 0.25, 0.5], ["H", "4i", 0.0518, 0, 0.8616], ["H", "4i", 0.1926, 0, 0.7269], ["P", "4i", 0.1224, 0, 0.1869], ["P", "4i", 0.3949, 0, 0.2657], ["O", "4i", 0.0292, 0, 0.2823], ["O", "4i", 0.114, 0, 0.95], ["O", "4i", 0.2402, 0, 0.6307], ["O", "4i", 0.3365, 0, 0.0633], ["O", "4i", 0.4997, 0, 0.2566], ["O", "8j", 0.1303, 0.322, 0.6108], ["O", "8j", 0.1786, 0.1786, 0.2393]], "relaxed_in": "r²SCAN+U (U = 1 eV on V)", "before_relaxation": {"source": "a calculated one from the Materials Project", "space_group": "C2/m", "cell": {"a": 14.47, "b": 7.221, "c": 6.874, "beta": 94.48}, "sites": [["Li", "4e", 0.25, 0.25, 0], ["Li", "4h", 0, 0.2487, 0.5], ["Li", "4i", 0.3775, 0, 0.8016], ["V", "4f", 0.25, 0.25, 0.5], ["H", "4i", 0.054, 0, 0.8678], ["H", "4i", 0.1904, 0, 0.7163], ["P", "4i", 0.1191, 0, 0.1906], ["P", "4i", 0.3932, 0, 0.2634], ["O", "4i", 0.0236, 0, 0.2738], ["O", "4i", 0.1159, 0, 0.9595], ["O", "4i", 0.2426, 0, 0.6339], ["O", "4i", 0.3366, 0, 0.0626], ["O", "4i", 0.4987, 0, 0.2635], ["O", "8j", 0.1324, 0.3219, 0.6187], ["O", "8j", 0.174, 0.1786, 0.2474]]}}, "notes_on_the_results": {"notes": ["Through its 6 O, Li1 shares edges with 4 Li and 2 P, and corners with 2 V and 2 P. Through its 6 O, Li2 shares edges with 2 Li and 2 P, and corners with 2 Li (Li–O–Li 100°), 2 V and 2 P. Through its 5 O, Li3 shares edges with 2 Li and 2 V, and corners with 2 Li (Li–O–Li 100°) and 4 P. Through its 6 O, V shares edges with 2 Li, and corners with 4 Li, 2 V (V–O–V 127°) and 4 P. Through its 4 O, each P shares edges with 2 Li, and corners with 4 Li and 2 V.", "No other structure of this formula was found to lie lower.", "The magnetic order is undecided, since the lowest states are too close to rank with confidence.", "Occupations of the d shells' natural orbitals, out of 1 for each spin, with U = 1 eV on V: V, majority 0.99 × 2, 0.25, 0.22, 0.13 and minority 0.21, 0.20, 0.10, 0.06, 0.05.", "The electrons with a U may settle in several states, and this is the lowest that a search found in this cell.", "The band gap is indirect, from a point near k = (0, 0.25, 0.5) to the zone-boundary point k = (1, 0, 0). Both edges of the gap belong to the majority spin. The least direct gap within one spin lies at a point near k = (1, 0.25, −0.5). Here k is in the reciprocal axes of the conventional cell."]}, "run_times": {"relaxation_and_ground_state": ["The learned potential PET-OMat, first guess at the structure, which DFT may not use (34 atoms): 19 s on 4 vCPUs (AMD EPYC).", "r²SCAN+U single point, 22 runs (spin-polarised): from 9 s (34 atoms, 36 k-points) to 3.1 min (136 atoms, 48 k-points) on 16 vCPUs (Intel Xeon), summing to 14 min.", "r²SCAN+U single point, 3 runs (34 atoms, light settings): from 23 s to 38 s (both of those: 18 k-points, spin-polarised) on 4 vCPUs (Intel Xeon), summing to 96 s.", "r²SCAN+U search for the lowest filling of the orbitals, 2 runs (34 atoms, 9 k-points, spin-polarised, light settings): 27 s to 2.1 min each on 4 vCPUs (Intel Xeon).", "r²SCAN+U relaxation (34 atoms, 36 k-points, spin-polarised, 9 steps): 52 s on 16 vCPUs (Intel Xeon).", "r²SCAN+U single point with band energies, 2 runs (34 atoms, 192 k-points, spin-polarised): 45 s (bands at 50 k-points) and 83 s (bands at 68 k-points) on 16 vCPUs (Intel Xeon).", "Together these used 4.9 vCPU-hours."]}}